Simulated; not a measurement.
{"fragment": "Al(EtCp)(CH3)", "formula": "AlC8H12", "abbreviations": {"EtCp": "ethylcyclopentadienyl, C7H9"}, "face": "Ni₂Al₃(10-11)", "about": "Part of a network of reactions for the thermal atomic layer deposition of Ni2Al3 on itself. The slab was cut from the crystal at rev-vdW-DF2's lattice (a = 4.023, c = 4.895 Å), and is 8.5 Å thick, with its lowest 56% of atoms held and Al outermost. In rev-vdW-DF2 it had the lowest surface energy of 27 endings of 9 low-index faces that aren't polar, each in its smallest cell, at chemical potentials midway between those of the film's equilibria with its two neighbouring solids. In rev-vdW-DF2's tests of this slab with Cl, CO and an adatom, a finer k-mesh than the energies' moved an energy of adsorption by up to 0.01 eV (0.9%), a wider cell (where the site was the same) by 0.01 eV (0.9%), and more held layers by 0.04 eV (2.9%), where the percentages are of those energies' mean size.", "method": "Plane-wave PAW DFT. rev-vdW-DF2 made the structures and vibrations, from starts that learned potentials proposed, and r²SCAN+rVV10, optB88-vdW and RPBE are single points on those structures. optB88-vdW is close kin to rev-vdW-DF2, so their agreement shows little, and RPBE has no dispersion, so it binds large fragments too weakly. A star marks what is adsorbed. Each fragment is alone in its cell on a clean face, where a film that grows is crowded and rough. Energies are electronic, with no zero-point energy unless they say so. The slab is Al60Ni30, with its lowest 50 atoms held, in a cell of 1.21 nm² by 27.5 Å, with a dipole correction. Its k-mesh is 2×2 shifted for structures and 3×3 for energies, which are extrapolated from a Gaussian smearing of 0.2 eV. Each energy had a search for lower electronic states. rev-vdW-DF2's also tested for a magnet, and the other methods have spin only where it found one. Free molecules and solids were relaxed in rev-vdW-DF2 too, in cells and meshes of their own, and each method has one cutoff for them and the slab. Atoms count as bonded within 1.22 times the sum of their covalent radii plus 0.1 Å, and hollows of different stacking aren't told apart. Wavenumbers are with the slab held still, so by the reduced mass the stretch of a bond to one of its atoms is too low, by up to about half where that atom is much the lighter.", "search": "The learned potential PET-MAD relaxed 112 starts, which were made by docking it at random sites. It then tried 96 changes to the lowest. Another learned potential relaxed 144 more starts. DFT relaxed 5 of the proposed structures.", "known_errors": ["Against 9 binding energies of H, O and small molecules on Ru, Rh and Ir, derived from measurements, the mean absolute error was 0.33 eV (29% of the mean size) in rev-vdW-DF2, 0.49 (43%) in r²SCAN+rVV10, 0.33 (29%) in optB88-vdW and 0.29 (25%) in RPBE. In rev-vdW-DF2, all of them were too strong. RPBE's error is mostly that of NH₃ and two alkanes, which it binds too weakly or not at all. In rev-vdW-DF2, 7 differences between them of over 0.2 eV (0.61 on average) were 25% off, and 100% had the right sign. So rev-vdW-DF2 missed our pass mark (0.2 eV and 25%, with differences under 50% off and 85% right in sign). Trends between faces are barely tested. No measured case had a halogen, a precursor or a large ligand, or was on Mo or a compound.", "In all 26 whole reactions that were checked against tabulated enthalpies (of metal halides, carbonyls and RuO₄), all four methods put the way from the gaseous precursor to the film too far uphill, by a mean 1.6 to 1.9 eV a molecule (47% to 57% of the mean size). Their spread doesn't show this error, and how it's shared among the steps is unknown.", "A random 75 early fragments were searched again, about three times as hard and from another seed. In rev-vdW-DF2 that found a state over 0.1 eV lower (3% of a mean formation energy) in 6 of them, by at most 0.8 eV. The larger ones among them had had about 50 to 65 starts on PET-MAD, where later ones have 112."], "first_starts_that_became_something_else_on_PET-MAD": {"Al(EtCp)* + CH3*": 21, "Al(CH3)* + (EtCp)*": 2}, "formation_energy_eV": {"reaction": "Al(solid) + 8 CH4(g) → Al(EtCp)(CH3)* + 10 H2(g)", "rev-vdW-DF2": 6.19, "r²SCAN+rVV10": 7.17, "optB88-vdW": 5.95, "RPBE": 8.49, "range": "2.54 eV, 37% of their mean size (1.22 eV without RPBE)", "signs": "agree"}, "in_rev-vdW-DF2": {"bonded": "Al to 4 Al; C to 1 Al (×3)", "bonds_to_the_slab_Å": {"Al1–Al(s)": [2.56, 2.83, 2.93, 3.01], "C16–Al(s)": [2.09], "C18–Al(s)": [2.03], "C20–Al(s)": [2.27]}, "own_bonds_Å": {"Al1–C2": 2.0, "C6–C10": 1.53, "C10–C13": 1.5, "Al1–C14": 2.11, "C13–C14": 1.44, "C14–C16": 1.55, "C16–C18": 1.56, "C13–C20": 1.4, "C18–C20": 1.52}, "bader_charge_e": "not given, as its basins were doubtful", "work_function_eV": {"clean": 3.87, "with_it": 3.64}, "largest_move_of_a_slab_atom_Å": 0.56, "poses_and_their_eV_above_it_on_the_structures_mesh": [["Al to 4 Al; C to 1 Al (×3)", 0.0], ["Al to 4 Al; C to 1 Al", 0.17], ["Al to 2 Al; C to 1 Al", 0.3]], "structure_Å": "Al1 0.00 0.00 2.11; C2 1.23 -0.89 3.41; H3 2.28 -0.84 3.10; H4 0.96 -1.95 3.56; H5 1.13 -0.38 4.38; C6 -2.27 2.38 3.65; H7 -1.51 1.93 4.30; H8 -2.59 3.32 4.11; H9 -1.79 2.62 2.68; C10 -3.47 1.45 3.45; H11 -4.25 1.96 2.86; H12 -3.93 1.23 4.43; C13 -3.18 0.12 2.81; C14 -1.90 -0.54 2.85; H15 -1.49 -0.50 3.88; C16 -2.10 -1.94 2.22; H17 -1.67 -2.75 2.83; C18 -3.64 -2.10 2.04; H19 -4.09 -2.77 2.81; C20 -4.16 -0.69 2.22; H21 -5.22 -0.50 2.48; Al(s) -1.72 0.64 -0.18; Al(s) 1.29 -1.23 -0.10; Al(s) 0.88 1.58 0.29; Al(s) -1.27 -2.05 0.30; Al(s) -4.05 -2.79 0.18; Al(s) -4.47 0.14 0.13"}, "notes_on_the_results": {"doubts": ["It has a ring that lies on the slab, and holds its Al by only one carbon, so it's well on the way to splitting."]}, "run_times": ["a search for a fragment's poses with the learned potential PET-MAD (111 atoms): 1,190 s on 16 vCPUs (AMD EPYC).", "relaxations with a learned potential, and not DFT (111 atoms): 58 s on one shared H100.", "rev-vdW-DF2 relaxation of a slab, 6 runs (90 to 111 atoms): 31 to 1,174 s each on 16 vCPUs (AMD EPYC, Intel Xeon).", "rev-vdW-DF2 single point on a slab, with a search for lower electronic states, 3 runs (90 to 111 atoms): 22 to 587 s each on 16 vCPUs (AMD EPYC, Intel Xeon).", "r²SCAN+rVV10 single point on a slab, with a search for lower electronic states, 2 runs (90 to 111 atoms): 209 to 321 s each on 16 vCPUs (Intel Xeon).", "optB88-vdW single point on a slab, with a search for lower electronic states, 2 runs (90 to 111 atoms): 116 to 123 s each on 16 vCPUs (Intel Xeon).", "RPBE single point on a slab, with a search for lower electronic states, 2 runs (90 to 111 atoms): 132 to 205 s each on 16 vCPUs (Intel Xeon).", "rev-vdW-DF2 force constants of an adsorbate by finite differences in the DFT code, 4 runs (111 atoms): 568 to 1,060 s each on 16 vCPUs (AMD EPYC, Intel Xeon)."]}